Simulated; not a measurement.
{"formula": "Sr2MgGe2O7", "space_group": "P-42_1m", "property": "electronic permittivity and Born charges", "method": {"name": "HSE06 perturbation theory, with the ions held, on the structure from r²SCAN", "program": "dft", "known_error": "In our tests of HSE06 on 19 crystals without moments, the electronic permittivity was typically 2% from the measured one, and at worst 35% too low."}, "notes": ["The indices and the reflectance, at normal incidence, hold well below the gap and above the vibrations, and the polarisability is by Clausius and Mossotti's relation. A single permittivity is a mean over directions, and the single index and the reflectance follow from the mean electronic permittivity. The principal indices are listed lowest first, and the birefringence is their spread.", "Tensors have x along a and y in the plane of a and b, and a Born tensor is that of the atom at its site's listed position, with a row for each direction of the field. An element's sites are numbered in the structure's order.", "The structure's stability wasn't tested in HSE06.", "The remaining notes are on the crystal's structure and ground state.", "The gap in r²SCAN is typically 20 to 30% too narrow, by our tests."], "structure": {"cell": {"a": 8.175, "c": 5.318}, "sites": [["Sr", "4e", 0.1652, 0.6652, 0.4917], ["Mg", "2a", 0, 0, 0], ["Ge", "4e", 0.3572, 0.8572, 0.0505], ["O", "2c", 0, 0.5, 0.817], ["O", "4e", 0.3615, 0.8615, 0.7261], ["O", "8f", 0.0816, 0.1783, 0.7949]], "relaxed_in": "r²SCAN", "starting_structure": "a calculated one from the Materials Project"}, "values": {"electronic_permittivity": 2.8, "refractive_index": 1.67, "principal_refractive_indices": [1.663, 1.663, 1.69], "birefringence": 0.027, "reflectance_below_the_gap": 0.063, "electronic_polarisability_Å3_per_formula_unit": 15.9, "electronic_permittivity_tensor": [[2.77, 0, 0], [0, 2.77, 0], [0, 0, 2.86]], "born_charges_e": [{"site": "Sr", "mean": 2.46, "tensor": [[2.39, 0.34, -0.16], [0.34, 2.39, -0.16], [0.03, 0.03, 2.59]]}, {"site": "Mg", "mean": 1.92, "tensor": [[2.16, -0.06, 0], [0.06, 2.16, 0], [0, 0, 1.44]]}, {"site": "Ge", "mean": 2.89, "tensor": [[2.87, 0.12, 0.07], [0.12, 2.87, 0.07], [-0.03, -0.03, 2.95]]}, {"site": "O1", "mean": -1.97, "tensor": [[-2.12, 0.77, 0], [0.77, -2.12, 0], [0, 0, -1.66]]}, {"site": "O2", "mean": -1.77, "tensor": [[-1.55, -0.1, -0.02], [-0.1, -1.55, -0.02], [0.01, 0.01, -2.21]]}, {"site": "O3", "mean": -1.78, "tensor": [[-1.68, -0.07, 0.07], [-0.18, -2.04, -0.15], [0.06, -0.07, -1.61]]}]}, "ground_state": {"method": "r²SCAN", "program": "dft", "energy_above_hull_meV_per_atom": 0, "magnetic_order": "none"}, "run_times": {"this_property": ["HSE06 single point (24 atoms, 8 k-points): 21 s on 16 vCPUs (AMD EPYC).", "HSE06 DFPT permittivity and Born charges with their ground state (24 atoms, 8 k-points): 4.8 min on 16 vCPUs (AMD EPYC).", "Together these used 82 vCPU-minutes."]}}